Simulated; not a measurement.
{"formula": "La3Rh2Al4", "space_group": "C2/m", "property": "optical response and colour of a metal", "method": {"name": "r²SCAN", "program": "dft", "known_error": "In our tests on 21 metals, its reflectance near 633 nm missed the measured one by 4 percentage points in the median, but by 19 to 28 in copper, TiN and AuAl₂, and in an earlier test by 38 in VN."}, "notes": ["The spectrum is that of independent particles, without local fields or spin–orbit coupling. The free electrons' damping isn't calculated, but taken as 0.1 eV. The transitions between bands are smeared by 0.1 eV, and their lifetimes, which would smooth peaks and dips, are left out.", "A reflectance is a flat surface's at normal incidence, and the colour is that of its mirror reflection in daylight. They and ε are means over polarisations. The film is free-standing and has that mean ε, and the sunlight is AM1.5G. The sphere is far smaller than the wavelength, and a value for a range is a mean over photon energy.", "r²SCAN misplaces the f levels of La, so the transitions from or to them are unreliable.", "The lowest plasmon is taken as the first energy at which ε₁ rises through zero with an ε₂ under 2, or under 5 if that zero is sharp. The strongest peak of energy loss can lie far higher. Over 8 eV ε₁ often grazes zero, so the plasmon can be many eV wide, and another zero could have counted. Its energy hasn't been tested against measurement."], "structure": {"cell": {"a": 10.751, "b": 4.622, "c": 8.415, "beta": 99.95}, "sites": [["La", "2a", 0, 0, 0], ["La", "4i", 0.3948, 0, 0.2982], ["Rh", "4i", 0.3089, 0, 0.6242], ["Al", "4i", 0.1143, 0, 0.4148], ["Al", "4i", 0.2831, 0, 0.9103]], "relaxed_in": "r²SCAN", "starting_structure": "a calculated one from the Alexandria database"}, "values": {"unscreened_plasma_energy_of_free_electrons_eV": 2.53, "least_unscreened_plasma_energy_over_polarisations_eV": 2.21, "polarisation_of_plasmon_and_onset": "in the direction in which the crystal conducts best", "lowest_plasmon_eV": 12.95, "interband_onset_eV": null, "reflectance_percent": {"450 nm": 50, "550 nm": 54, "633 nm": 57, "650 nm": 58}, "permittivity_at_633_nm": {"ε1": -4.2, "ε2": 17}, "interband_ε2": {"0.5 eV": 62, "0.75 eV": 44, "1 eV": 41, "1.25 eV": 33, "1.5 eV": 29, "2 eV": 17, "3 eV": 11, "5 eV": 6.7}, "plasmonic_quality_−ε1/ε2_at_633_nm": 0.24, "colour_CIELAB": {"L*": 78, "a*": 1, "b*": 4, "C*": 4}, "sunlight_absorbed_by_an_opaque_piece_percent": 42, "daylight_through_a_10_nm_film_percent": 28, "width_of_hyperbolic_range_eV": 0.0, "absorption_of_a_small_sphere_in_water_um2_per_um3": {"400 to 700 nm": 18, "700 to 1350 nm": 4.7}, "mean_interband_ε2_from_800_to_2500_nm": 40}, "ground_state": {"method": "r²SCAN", "program": "dft", "energy_above_hull_meV_per_atom": 79, "magnetic_order": "none"}, "notes_on_the_results": {"notes": ["The free electrons' plasma energy is 2.53 eV (2.8 at 26° from a, 2.6 at 16° from c and 2.2 along b). The plasmon is given for light polarised in the direction in which the crystal conducts best. That polarisation's ε₁ first rises through zero at 0.71 eV, but with an ε₂ of 42 that is too damped to count as a plasmon. The lowest zero that is sharp, or has little loss, is the plasmon at 12.95 eV.", "For light polarised in the direction in which the crystal conducts best, the ε₂ of the transitions between bands is already over 1 at 0.3 eV, the lowest energy that is looked at, so no onset is given. A clear window, in which it stays under 1 just above the plasmon, is looked for only where the plasmon lies under 5 eV.", "At 633 nm, by axis, ε is −9.7 + 17i at 23° from a, −2.7 + 18i at 33° from c and −0.06 + 18i along b. Depending on the polarisation, the reflectance runs from 52 to 64%, a contrast of 13 points by the unrounded values.", "The absorption of a small sphere of it in water has no strong, clear peak between 0.5 and 5 eV, but rises to 74 μm² per μm³ by 5 eV. The sphere's plasmon needs ε₁ near −3.5 and a small ε₂.", "From 0.97 eV to 1.62 eV, ε₁ is negative for one polarisation and positive for another, and that is the widest of several such stretches. But to count as hyperbolic it has to be larger in size than ε₂ in both, and no such range is 0.05 eV wide. Within that stretch it comes nearest at 1.32 eV, where ε is −6.0 + 40i at 38° from a and 2.9 + 28i along b."]}, "run_times": {"this_property": ["r²SCAN single point with independent-particle optics (9 atoms, 300 k-points, 146 bands, k·p interpolation between the k-points): 2.7 min on 4 vCPUs (AMD EPYC)."]}}